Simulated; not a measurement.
{"formula": "Li9Ge4", "space_group": "Cmcm", "property": "plasma frequency and Fermi velocity", "method": {"name": "r²SCAN", "program": "The DFT code and BoltzTraP2 26.3.1", "known_error": "In our tests on 28 metals, its plasma frequencies missed the measured ones by 13% in the median and were mostly too high, most of all in the magnets Fe and FeSn, at 1.7 and 2.6 times the measured."}, "notes": ["BoltzTraP2 interpolated the bands from 282 irreducible k-points. The sums over the Fermi surface are at 300 K, without spin–orbit coupling. The plasma frequency is Drude's, unscreened. All electrons are taken to have one mean free path λ, which isn't calculated. Correlations that make electrons heavier are left out.", "The remaining notes are on the crystal's structure and ground state.", "The crystal's structure is within 0.1 Å of space group P6_3/mmc."], "structure": {"cell": {"a": 4.442, "b": 7.686, "c": 23.584}, "sites": [["Li", "4c", 0, 0.1678, 0.25], ["Li", "8f", 0, 0.1674, 0.1312], ["Li", "8f", 0, 0.1671, 0.0164], ["Li", "8f", 0, 0.1662, 0.5937], ["Li", "8f", 0, 0.501, 0.1751], ["Ge", "8f", 0, 0.1655, 0.6997], ["Ge", "8f", 0, 0.5003, 0.0538]], "relaxed_in": "r²SCAN", "starting_structure": "a calculated one from the Materials Project"}, "values": {"plasma_frequency_eV": 3.85, "rms_fermi_velocity_1e5_m_per_s": 6.94, "resistivity_times_mean_free_path_1e-16_ohm_m2": 23.7, "lowest_plasma_frequency_eV": 3.43, "highest_plasma_frequency_eV": 4.06, "resistivity_times_mean_free_path_along_best_axis_1e-16_ohm_m2": 21.6, "resistivity_times_mean_free_path_along_worst_axis_1e-16_ohm_m2": 28.9}, "ground_state": {"method": "r²SCAN", "program": "dft", "energy_above_hull_meV_per_atom": 11, "magnetic_order": "none"}, "notes_on_the_results": {"notes": ["The plasma frequency is 4.06 eV along b, 4.02 along a and 3.43 along c, with a root mean square of 3.85. On their own k-mesh, these sums have 0.18 states per eV and atom at the Fermi level.", "The resistivity times λ is 21.6 × 10⁻¹⁶ Ω m² along b, 21.9 along a and 28.9 along c, with a harmonic mean of 23.7.", "The remaining notes are on the crystal's structure and ground state.", "The crystal lies 11 meV per atom above another structure of this formula, one built by analogy with a form of Li₉Si₄, in space group C2/m."]}, "run_times": {"this_property": ["r²SCAN single point with band energies, 5 runs (26 atoms, 128 k-points): from 15 s (bands at 54 k-points) to 50 s (bands at 320 k-points) on 16 vCPUs (AMD EPYC), summing to 2.9 min.", "BoltzTraP2, band interpolation and Boltzmann transport, 3 runs (26 atoms, 8 bands): from 5 s (54 irreducible k-points) to 7 s (108 irreducible k-points) on 4 vCPUs (Intel Xeon), summing to 18 s.", "Together these used 47 vCPU-minutes."]}}